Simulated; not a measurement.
{"property": "hyperfine couplings of a paramagnetic defect, as ESR and ENDOR would see them", "host": "wurtzite ZnO", "formula": "ZnO", "defect": "a vacancy of Zn", "symbol": "v_Zn", "charge": 0, "spin_S": "1", "method": "Every coupling is calculated by DFT, and not measured, in the plane-wave PAW program VASP 6.6.1 (a patched build), with the tensors as in Szász, Hornos, Marsman and Gali (Phys. Rev. B 88, 075202). Each is under its method's name: the screened hybrid HSE06; DD-PBE0, an unscreened hybrid with a share of 1/ε∞ = 0.229 of exact exchange (with ε∞ from r²SCAN in our DFT code); the meta-GGA r²SCAN; or the GGA PBEsol. With less exact exchange a trapped carrier tends to spread further. The cell has 140 sites, on r²SCAN's lattice from our DFT code, with the Γ point alone, a cutoff of 400 eV and the PAW files O and Zn_GW. The starting structure and the spin came from an earlier search over sites, shapes and spins, in r²SCAN and HSE06 in our DFT code. HSE06 relaxed it at that spin, aiming at forces under 0.05 eV/Å. Each method was then made self-consistent at that one structure and spin, from HSE06's orbitals. To show the one k-point's error, which is probably smaller in the hybrids, PBEsol was also run on a 2×2×2 Monkhorst–Pack mesh. The contact term includes VASP's perturbative term for the core's polarisation at O, which VASP finds with a GGA's potential in every method. It leaves out the frozen core's polarisation at Zn. No zero-field splitting is given, since this method can't give one for spins on heavier atoms or on separate anions. The calculation is scalar-relativistic, with no spin–orbit coupling, and so has no g shift and no orbital term. It has no vibrations either. Nuclear spins, moments and abundances are from EasySpin's table, after Stone (IAEA INDC(NDS)-0658 and 0650). For Zn the quadrupole moment is from Stone's later table (INDC(NDS)-0833).", "lab_check": "For nuclei other than transition-metal guests' own, the method passed its check against 73 measured couplings of 45 centres: HSE06's median error in a coupling's size was 7%, with 65 within 30%. DD-PBE0's was 7%, r²SCAN's 10% and PBEsol's 19%. HSE06's median error in 16 measured quadrupole couplings' sizes was 8%, and 58 of 71 centres had the point group of their source's model. Signs weren't checked, and many of the measured values were read from abstracts or from others' tables. Another 8 measured centres have no finished calculation.", "known_error": "In tests in HSE06 on a few centres, the largest coupling of the atom with the most spin changed by up to 7% in a cell twice as large (5 centres, in SiC, AlN, Si₃N₄ and HfO₂), by up to 3% with a higher cutoff and finer grids (9 centres), and by under 1% when relaxed further (10). In the first two of those tests, weaker couplings changed by up to 11% and 6%. All of those were at the Γ point. For five more centres in smaller cells of InGaZnO₄, In₂O₃ and ZnO, three of them at a mean-value point, the higher cutoff and finer grids changed none by over 4%. In narrower gaps the spin reaches further, and the errors are larger: for Se⁺ in Si, in PBEsol, 512 sites on a mesh changed the nearest Si's coupling by about 20%, and a weaker one by over a factor of two. Each PAW file was tested on a few small radicals or free ions, against all-electron X2C in PySCF in the same functional, with the coupling's operator by our own code. Each isotope below has VASP's error in a for the worst test with s-like spin, and for the worst with pure p or d spin, whose a comes from polarisation alone, where there was such a test. Those errors are percentages of the all-electron HSE06 value, and a positive one lies on the side away from zero. With p or d spin, much of r²SCAN's and PBEsol's difference from HSE06 in a is this error in the core's treatment, so b and the atoms' spins compare the functionals more fairly. The field gradients weren't tested in that way. Quadrupole couplings of B, Zn, Ga, Ge and In may be somewhat off. Searching 61 defects again, with three times the random moves, found a lower state at 7 of their 183 stable charges (4%).", "definitions": "Couplings are for H = S·A·I, with the state's whole spin S, and include the sign of the isotope's magnetic moment. The isotropic part a is the contact term. The axial part b is half of the dipolar principal value of largest size, so an axial tensor has a + 2b along its axis and a − b across it. At g = 2, 28.0 MHz splits a line by 1 mT. Vzz is the electric field gradient's principal value of largest size, and η is |Vxx − Vyy|/|Vzz|. In the methods other than HSE06, b and Vzz are from the principal values whose axes lie nearest to HSE06's. An atom's spin is the net spin, in electrons, of all the space that is nearer to it than to any other atom, so a vacancy's is shared among its neighbours. The parts by angular momentum are those within its PAW sphere, which misses much of a diffuse orbital and can take in some of a neighbour's. Places are in Å from the defect's middle. They and the axes are in the Cartesian frame of the primitive cell below. A small v is a vacancy.", "notes": ["In PBEsol on the mesh a level is partly filled, or a filled one lies above an empty one, so there the state isn't a gapped ground state at this spin."], "structure_in_HSE06": {"in_words": "A 4-fold site of Zn is empty.", "atoms_as_element_x_y_z_spin": ["O -1.68 0.97 -0.67 0.04", "O 0.03 -0.02 2.11 0.03", "O 1.83 1.06 -0.72 0.85", "O 0.00 -2.12 -0.72 0.85"]}, "spin_on_all_atoms_by_element": {"HSE06": {"O": 1.97, "Zn": 0.03}, "DD-PBE0": {"O": 1.96, "Zn": 0.04}, "r²SCAN": {"O": 1.82, "Zn": 0.17}, "PBEsol": {"O": 1.72, "Zn": 0.28}, "PBEsol on the mesh": {"O": 1.74, "Zn": 0.26}}, "isotopes": {"¹⁷O": {"I": "5/2", "γ/2π_MHz/T": -5.774, "Q_barn": -0.0256, "natural_abundance_percent": 0.038, "tests_on_radicals": {"with s-like spin": {"all_electron_a_in_HSE06_MHz": -275, "VASP's_error_percent": {"HSE06": 3, "r²SCAN": 15, "PBEsol": 6}}, "with pure p spin": {"all_electron_a_in_HSE06_MHz": -58.8, "VASP's_error_percent": {"HSE06": 5, "r²SCAN": 69, "PBEsol": 19}}, "VASP's_error_in_b_in_HSE06_percent": 2}}, "⁶⁷Zn": {"I": "5/2", "γ/2π_MHz/T": 2.669, "Q_barn": 0.122, "natural_abundance_percent": 4.1, "tests_on_radicals": {"with s-like spin": {"all_electron_a_in_HSE06_MHz": 577, "VASP's_error_percent": {"HSE06": -2, "r²SCAN": -1, "PBEsol": 0}}, "VASP's_error_in_b_in_HSE06_percent": 3}}}, "about_the_shells": "No symmetry was imposed on the runs. The approximate point group has those of the crystal's operations that keep the nearby atoms within 0.07 Å (0.2 Å in a flexible network, if its bonds match), and the main spins and their couplings within 15%, in HSE06 or on a mesh if one was run. Spins and tensors are averaged over it, since the supercell and its k-point often have less symmetry than the defect. Where they split like nuclei by more than that, the group found is too low. A shell is the nuclei of one element that lie about as far from the defect's middle and whose principal values match within about 5% of the largest, by symmetry or by chance. Its values are their mean, and its place, neighbours and axis are those of one of them. Only the defect's own atoms, those with the most spin and the most strongly coupled are given, and none that lies nearly as close to the defect's image in the next cell. The values are for one frozen structure, whose spin can be gathered on fewer atoms than ESR finds. A real centre that hops or tunnels between like distortions shows their average, and one on another of the host's sites may differ.", "approximate_point_group": "Cs", "shells": [{"nucleus": "¹⁷O", "count": 2, "role": "the one with the most spin in HSE06", "place_Å": "1.83 1.06 -0.72", "neighbours": "3 Zn at 2.00 to 2.01 Å", "spin_on_each_atom": {"HSE06": 0.848, "DD-PBE0": 0.831, "r²SCAN": 0.544, "PBEsol": 0.403, "PBEsol on the mesh": 0.429}, "spin_in_its_sphere_in_HSE06": {"s": 0.013, "p": 0.675}, "isotropic_a_MHz": {"HSE06": -27.3, "DD-PBE0": -25.9, "r²SCAN": -33.4, "PBEsol": -8.43, "PBEsol on the mesh": -9.02}, "core's_part_of_a_in_HSE06_MHz": 53.6, "axial_b_MHz": {"HSE06": -62.1, "DD-PBE0": -61.1, "r²SCAN": -39.7, "PBEsol": -27.2, "PBEsol on the mesh": -29.2}, "principal_values_in_HSE06_MHz": [-152, 34.9, 34.8], "axis_of_b_in_HSE06": "0.83 0.44 -0.34", "quadrupole_coupling_eQVzz/h_MHz": {"HSE06": -13.0, "DD-PBE0": -12.7, "r²SCAN": -6.22, "PBEsol": -2.57, "PBEsol on the mesh": -3.1}, "η_in_HSE06": 0.01}, {"nucleus": "⁶⁷Zn", "count": 2, "place_Å": "3.30 -0.05 0.05", "from_the_nearest_atom_with_the_most_spin_Å": 2.0, "neighbours": "4 O at 1.94 to 2.00 Å", "spin_on_each_atom": {"HSE06": 0.006, "DD-PBE0": 0.006, "r²SCAN": 0.012, "PBEsol": 0.016, "PBEsol on the mesh": 0.016}, "spin_in_its_sphere_in_HSE06": {"s": -0.005, "p": -0.006, "d": 0.017}, "isotropic_a_MHz": {"HSE06": -9.82, "DD-PBE0": -9.85, "r²SCAN": -10.2, "PBEsol": -7.61, "PBEsol on the mesh": -7.5}, "axial_b_MHz": {"HSE06": -0.95, "DD-PBE0": -0.99, "r²SCAN": -1.13, "PBEsol": -1.04, "PBEsol on the mesh": -1.05}, "principal_values_in_HSE06_MHz": [-11.7, -9.11, -8.64], "axis_of_b_in_HSE06": "-0.01 0.58 0.81", "quadrupole_coupling_eQVzz/h_MHz": {"HSE06": 13.5, "DD-PBE0": 13.4, "r²SCAN": 10.5, "PBEsol": 9.11, "PBEsol on the mesh": 9.34}, "η_in_HSE06": 0.33}, {"nucleus": "⁶⁷Zn", "count": 2, "place_Å": "1.59 2.89 0.05", "from_the_nearest_atom_with_the_most_spin_Å": 2.0, "neighbours": "4 O at 1.94 to 2.00 Å", "spin_on_each_atom": {"HSE06": 0.004, "DD-PBE0": 0.005, "r²SCAN": 0.01, "PBEsol": 0.014, "PBEsol on the mesh": 0.014}, "spin_in_its_sphere_in_HSE06": {"s": -0.004, "p": -0.006, "d": 0.015}, "isotropic_a_MHz": {"HSE06": -8.91, "DD-PBE0": -8.91, "r²SCAN": -9.35, "PBEsol": -7.26, "PBEsol on the mesh": -7.19}, "axial_b_MHz": {"HSE06": -0.81, "DD-PBE0": -0.84, "r²SCAN": -0.92, "PBEsol": -0.88, "PBEsol on the mesh": -0.89}, "principal_values_in_HSE06_MHz": [-10.5, -8.47, -7.72], "axis_of_b_in_HSE06": "0.48 -0.26 0.84", "quadrupole_coupling_eQVzz/h_MHz": {"HSE06": 14.0, "DD-PBE0": 13.9, "r²SCAN": 11.1, "PBEsol": 9.86, "PBEsol on the mesh": 9.87}, "η_in_HSE06": 0.45}, {"nucleus": "¹⁷O", "count": 1, "place_Å": "-1.68 0.97 -0.67", "from_the_nearest_atom_with_the_most_spin_Å": 3.51, "neighbours": "3 Zn at 1.89 to 1.90 Å", "spin_on_each_atom": {"HSE06": 0.043, "DD-PBE0": 0.05, "r²SCAN": 0.121, "PBEsol": 0.118, "PBEsol on the mesh": 0.136}, "spin_in_its_sphere_in_HSE06": {"s": 0.001, "p": 0.04}, "isotropic_a_MHz": {"HSE06": -3.59, "DD-PBE0": -3.76, "r²SCAN": -8.4, "PBEsol": -3.55, "PBEsol on the mesh": -4.05}, "core's_part_of_a_in_HSE06_MHz": 3.22, "axial_b_MHz": {"HSE06": -3.41, "DD-PBE0": -3.9, "r²SCAN": -8.54, "PBEsol": -7.74, "PBEsol on the mesh": -9.13}, "principal_values_in_HSE06_MHz": [-10.4, -0.62, 0.25], "axis_of_b_in_HSE06": "0.86 -0.50 0.10", "quadrupole_coupling_eQVzz/h_MHz": {"HSE06": 2.99, "DD-PBE0": 2.89, "r²SCAN": 1.88, "PBEsol": 2.09, "PBEsol on the mesh": 1.63}, "η_in_HSE06": 0.04}, {"nucleus": "⁶⁷Zn", "count": 2, "place_Å": "1.59 0.93 -2.71", "from_the_nearest_atom_with_the_most_spin_Å": 2.01, "neighbours": "4 O at 1.93 to 2.01 Å", "spin_on_each_atom": {"HSE06": 0.007, "DD-PBE0": 0.008, "r²SCAN": 0.015, "PBEsol": 0.018, "PBEsol on the mesh": 0.019}, "spin_in_its_sphere_in_HSE06": {"s": -0.005, "p": -0.006, "d": 0.018}, "isotropic_a_MHz": {"HSE06": -9.06, "DD-PBE0": -9.1, "r²SCAN": -9.6, "PBEsol": -7.04, "PBEsol on the mesh": -7.24}, "axial_b_MHz": {"HSE06": 1.09, "DD-PBE0": 1.13, "r²SCAN": 1.24, "PBEsol": 1.05, "PBEsol on the mesh": 1.16}, "principal_values_in_HSE06_MHz": [-10.3, -9.95, -6.88], "axis_of_b_in_HSE06": "0.60 0.35 0.72", "quadrupole_coupling_eQVzz/h_MHz": {"HSE06": 14.0, "DD-PBE0": 13.7, "r²SCAN": 8.81, "PBEsol": 6.97, "PBEsol on the mesh": 7.35}, "η_in_HSE06": 0.08}, {"nucleus": "¹⁷O", "count": 2, "place_Å": "1.61 -4.67 -0.63", "from_the_nearest_atom_with_the_most_spin_Å": 3.02, "neighbours": "4 Zn at 1.95 to 1.99 Å", "spin_on_each_atom": {"HSE06": 0.032, "DD-PBE0": 0.034, "r²SCAN": 0.044, "PBEsol": 0.043, "PBEsol on the mesh": 0.042}, "spin_in_its_sphere_in_HSE06": {"s": 0.001, "p": 0.03}, "isotropic_a_MHz": {"HSE06": -2.02, "DD-PBE0": -1.87, "r²SCAN": -2.44, "PBEsol": -0.63, "PBEsol on the mesh": -1.03}, "core's_part_of_a_in_HSE06_MHz": 2.54, "axial_b_MHz": {"HSE06": -3.04, "DD-PBE0": -3.17, "r²SCAN": -3.82, "PBEsol": -3.37, "PBEsol on the mesh": -3.31}, "principal_values_in_HSE06_MHz": [-8.1, 1.04, 0.99], "axis_of_b_in_HSE06": "-0.38 0.92 0.07", "quadrupole_coupling_eQVzz/h_MHz": {"HSE06": -0.64, "DD-PBE0": -0.67, "r²SCAN": -0.65, "PBEsol": -0.51, "PBEsol on the mesh": -0.52}, "η_in_HSE06": 0.34}, {"nucleus": "¹⁷O", "count": 1, "place_Å": "0.03 -0.02 2.11", "from_the_nearest_atom_with_the_most_spin_Å": 3.52, "neighbours": "3 Zn at 1.89 to 1.90 Å", "spin_on_each_atom": {"HSE06": 0.035, "DD-PBE0": 0.038, "r²SCAN": 0.073, "PBEsol": 0.062, "PBEsol on the mesh": 0.09}, "spin_in_its_sphere_in_HSE06": {"s": 0.001, "p": 0.032}, "isotropic_a_MHz": {"HSE06": -2.67, "DD-PBE0": -2.7, "r²SCAN": -4.83, "PBEsol": -1.64, "PBEsol on the mesh": -2.09}, "core's_part_of_a_in_HSE06_MHz": 2.61, "axial_b_MHz": {"HSE06": -2.56, "DD-PBE0": -2.81, "r²SCAN": -4.04, "PBEsol": -2.64, "PBEsol on the mesh": -3.88}, "principal_values_in_HSE06_MHz": [-7.79, -0.72, 0.5], "axis_of_b_in_HSE06": "-0.27 0.16 0.95", "quadrupole_coupling_eQVzz/h_MHz": {"HSE06": 3.38, "DD-PBE0": 3.36, "r²SCAN": 3.48, "PBEsol": 3.88, "PBEsol on the mesh": 3.15}, "η_in_HSE06": 0.07}, {"nucleus": "¹⁷O", "count": 2, "place_Å": "3.23 3.73 -0.63", "from_the_nearest_atom_with_the_most_spin_Å": 3.02, "neighbours": "4 Zn at 1.96 to 1.98 Å", "spin_on_each_atom": {"HSE06": 0.028, "DD-PBE0": 0.029, "r²SCAN": 0.037, "PBEsol": 0.037, "PBEsol on the mesh": 0.037}, "spin_in_its_sphere_in_HSE06": {"s": 0.001, "p": 0.026}, "isotropic_a_MHz": {"HSE06": -1.78, "DD-PBE0": -1.65, "r²SCAN": -1.89, "PBEsol": -0.39, "PBEsol on the mesh": -0.86}, "core's_part_of_a_in_HSE06_MHz": 2.19, "axial_b_MHz": {"HSE06": -2.66, "DD-PBE0": -2.78, "r²SCAN": -3.22, "PBEsol": -2.87, "PBEsol on the mesh": -2.92}, "principal_values_in_HSE06_MHz": [-7.1, 0.91, 0.84], "axis_of_b_in_HSE06": "0.62 0.78 -0.06", "quadrupole_coupling_eQVzz/h_MHz": {"HSE06": -0.5, "DD-PBE0": -0.52, "r²SCAN": -0.56, "PBEsol": -0.49, "PBEsol on the mesh": -0.49}, "η_in_HSE06": 0.32}], "agreement_between_methods": {"about": "Each is against HSE06. The overlap is 1 − Σ|s − s′|/Σ(|s| + |s′|) over all atoms, and is 1 where their spins are the same. The counts and the mean are over the shells above that have a principal value of 5 MHz or more in HSE06, and the mean is of the changes' sizes, in the principal value whose axis lies nearest to that of HSE06's largest. DD-PBE0 has nearly HSE06's share of exact exchange in this host, so their agreement is little test.", "DD-PBE0": {"overlap_of_the_atoms'_spins": 0.98, "shells_with_the_same_sign_of_a": "8 of 8", "same_strongest_shell": true, "mean_change_in_the_largest_principal_value_percent": 3}, "r²SCAN": {"overlap_of_the_atoms'_spins": 0.7, "shells_with_the_same_sign_of_a": "8 of 8", "same_strongest_shell": true, "mean_change_in_the_largest_principal_value_percent": 36}, "PBEsol": {"overlap_of_the_atoms'_spins": 0.56, "shells_with_the_same_sign_of_a": "8 of 8", "same_strongest_shell": true, "mean_change_in_the_largest_principal_value_percent": 29}}, "host_crystal": {"space_group": "P6_3mc", "primitive_cell_Å": ["3.2354 0.0000 0.0000", "-1.6177 2.8020 0.0000", "0.0000 0.0000 5.2115"], "supercell_matrix": [[2, 4, -1], [1, -3, -1], [-4, -3, -1]], "nearest_image_Å": 12.4}, "run_times": ["a rough start in PBEsol or PBEsol+U, an HSE06 relaxation, and the couplings in HSE06 and then in the three other methods, and in PBEsol on a mesh, in VASP (139 atoms): 4,414 s on 32 vCPUs (AMD EPYC)."]}